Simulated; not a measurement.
{"layers_of": "NiCp", "formula": "NiC5H5", "series": "Only the coverage changes.", "abbreviations": {"Cp": "cyclopentadienyl, C5H5"}, "face": "NiSi₂(111)", "about": "Part of a network of reactions for the thermal atomic layer deposition of NiSi2 on itself. The slab was cut from the crystal at rev-vdW-DF2's lattice (a = 5.437 Å), and is 10.9 Å thick, with its lowest 50% of atoms held and Si outermost. In rev-vdW-DF2 it had the lowest surface energy of 18 endings of 9 low-index faces that aren't polar, each in its smallest cell, at chemical potentials midway between those of the film's equilibria with its two neighbouring solids. In rev-vdW-DF2's tests of this slab with Cl, CO and an adatom, a finer k-mesh than the energies' moved an energy of adsorption by up to 0.02 eV (2.5%), a wider cell (where the site was the same) by 0.009 eV (1.1%), and more held layers by 0.01 eV (1.2%), where the percentages are of those energies' mean size.", "method": "Plane-wave PAW DFT in our DFT code. rev-vdW-DF2 made the structures and vibrations, from starts that learned potentials proposed, and r²SCAN+rVV10, optB88-vdW and RPBE are single points on those structures. optB88-vdW is close kin to rev-vdW-DF2, so their agreement shows little. RPBE has no dispersion, so it binds large fragments too weakly, to the slab and to each other. A star marks what is adsorbed. Energies are electronic, with no zero-point energy unless they say so. PET-MAD ran with D3 dispersion. The slab is Ni48Si96, with its lowest 72 atoms held, in a cell of 1.54 nm² by 30 Å, with a dipole correction. Its k-mesh is 2×2 shifted for structures and 2×2 shifted for energies, which are extrapolated from a Gaussian smearing of 0.2 eV. Each energy had a search for lower electronic states. rev-vdW-DF2's also tested for a magnet, and the other methods have spin only where it found one. Each layer is the lowest that was found with every copy whole and touching the slab, and with no atom of the slab over about 1.8 Å from its site. It has to repeat with the cell, so an order that doesn't fit is missed. Copies may not come within bonding distance, of about 1.25 single bonds, except by metal, Si or B atoms, or as bare P. Nothing here tests a layer against breaking up, or against a compound of the film. The cell holds only a few copies, and some counts can't pack evenly in it. So where the binding jumps, and by how much, depends on the cell as well as on the ligand. ", "known_errors": ["Against 9 binding energies of H, O and small molecules on Ru, Rh and Ir, derived from measurements, the mean absolute error was 0.33 eV (29% of the mean size) in rev-vdW-DF2, 0.49 (43%) in r²SCAN+rVV10, 0.33 (29%) in optB88-vdW and 0.29 (25%) in RPBE. In rev-vdW-DF2, all of them were too strong. RPBE's error is mostly that of NH₃ and two alkanes, which it binds too weakly or not at all. In rev-vdW-DF2, 7 differences between them of over 0.2 eV (0.61 on average) were 25% off, and 100% had the right sign. So rev-vdW-DF2 missed our pass mark (0.2 eV and 25%, with differences under 50% off and 85% right in sign). Trends between faces are barely tested. No measured case had a halogen, a precursor or a large ligand, or was on Mo or a compound.", "Against the 7 densest layers seen in vacuum on Ru and Rh, the mean absolute error was 0.10 of a layer (17% of the mean size) in rev-vdW-DF2, 0.14 (23%) in r²SCAN+rVV10, 0.10 (17%) in optB88-vdW and 0.08 (14%) in RPBE. Ours end where one more molecule binds by under 30 kT, partly at assumed temperatures, and Cl's and Br's were 56% and 31% too dense in rev-vdW-DF2, though slow sticking may limit the measured ones. Against 2 measured falls of binding with coverage on Ru, the mean absolute error was 0.18 eV (41% of the mean size) in rev-vdW-DF2, 0.15 (34%) in r²SCAN+rVV10, 0.18 (40%) in optB88-vdW and 0.07 (16%) in RPBE. So rev-vdW-DF2 met our pass mark (20% in the layers, and 0.2 eV and 50% in the falls). No measured case was of a large ligand, or on Mo or a compound.", "For 42 random fragments and faces, a search twice as long from another seed differed by 0.010 eV a copy on average over 216 counts (4% of their mean change with coverage), and 0.24 at worst, where no atom of the slab had moved by over 0.8 Å. Where one had, it was 0.037 eV a copy on average over 69 counts (11% of their mean change with coverage), and 0.23 at worst.", "In 54 random cases with no spin in the narrower cells, VASP's r²SCAN+rVV10 gave the changes in a copy's mean energy with coverage within 0.011 eV of this program's on average (2.4% of their mean size), and 0.05 eV at worst."], "search": "At each count the learned potential PET-MAD began 48 to 96 relaxations, of ordered and random arrangements and of changes to the lowest. Another learned potential also ranked the lowest, with short anneals. DFT relaxed up to 4 of each count, and a lower one may exist.", "reaction": "Ni(solid) + 5 CH4(g) → Ni(Cp)* + 7.5 H2(g)", "how_to_read": "A further copy's energy is the mean for those added since the row before. Structures have z from the clean slab's highest atom, and leave out H. Distances between copies leave out H.", "clean_face_in_rev-vdW-DF2": {"sides_Å": [[13.32, 0.0], [-6.66, 11.53]], "repeats_of_its_smallest_cell": 12, "work_function_eV": 4.74, "highest_atoms_Å": "Si -1.11 9.62 -1.45; Si -1.11 5.77 -1.45; Si 2.22 7.70 -1.45; Si 5.55 9.62 -1.45; Si 2.22 3.85 -1.45; Si 5.55 5.77 -1.45; Si 8.88 7.69 -1.45; Si 2.22 0.01 -1.45; Si 5.55 1.93 -1.45; Si 8.88 3.85 -1.45; Si 8.88 0.01 -1.45; Si 12.21 1.93 -1.45; Ni -2.22 7.69 -0.73; Ni 11.10 3.85 -0.73; Ni 1.11 5.77 -0.73; Ni 4.44 7.69 -0.73; Ni 1.11 1.93 -0.73; Ni 4.44 3.85 -0.73; Ni 7.77 5.77 -0.73; Ni 7.77 9.62 -0.73; Ni 4.44 0.01 -0.73; Ni 7.77 1.93 -0.73; Ni 1.11 9.62 -0.73; Ni 11.10 0.01 -0.73; Si -3.33 9.62 0.00; Si -3.33 5.77 0.00; Si 0.00 7.70 0.00; Si 3.33 9.62 0.00; Si 0.00 3.85 0.00; Si 3.33 5.77 0.00; Si 6.66 7.69 0.00; Si 0.00 0.00 0.00; Si 3.33 1.93 0.00; Si 6.66 3.85 0.00; Si 6.66 0.01 0.00; Si 9.99 1.93 0.00"}, "layers": [{"copies": 1, "per_nm²": 0.7, "each_further_copy_eV": {"rev-vdW-DF2": 4.63, "r²SCAN+rVV10": 5.22, "optB88-vdW": 4.64, "RPBE": 5.93, "range": "1.30 eV, 25% of their mean size (0.59 eV without RPBE)", "signs": "agree"}, "in_rev-vdW-DF2": {"copies_by_their_bonds": {"C to 1 Si; Ni to 3 Ni and 4 Si": 1}, "bonds_to_the_slab_Å": {"C–Si": "2.01", "Ni–Ni": "2.58 to 2.65", "Ni–Si": "2.26 to 2.40"}, "mean_bader_charge_e": -0.64, "work_function_eV": 4.41, "largest_move_of_a_slab_atom_Å": 0.16, "structure_Å": "Ni 8.84 3.91 0.66; C 8.45 3.25 2.83; C 7.95 1.89 2.94; C 8.94 1.01 2.59; C 10.12 1.76 2.16; C 9.79 3.19 2.42"}}, {"copies": 2, "per_nm²": 1.3, "each_further_copy_eV": {"rev-vdW-DF2": 4.56, "r²SCAN+rVV10": 5.14, "optB88-vdW": 4.57, "RPBE": 5.94, "range": "1.38 eV, 27% of their mean size (0.58 eV without RPBE)", "signs": "agree"}, "mean_of_all_copies_eV": {"rev-vdW-DF2": 4.59, "r²SCAN+rVV10": 5.18, "optB88-vdW": 4.61, "RPBE": 5.93}, "in_rev-vdW-DF2": {"copies_by_their_bonds": {"C to 1 Si; Ni to 3 Ni and 4 Si": 2}, "bonds_to_the_slab_Å": {"C–Si": "2.01", "Ni–Ni": "2.60 to 2.65", "Ni–Si": "2.27 to 2.40"}, "to_the_nearest_other_copy_Å": "4.39", "mean_bader_charge_e": -0.67, "work_function_eV": 4.22, "largest_move_of_a_slab_atom_Å": 0.15, "structure_Å": "Ni 5.52 9.67 0.67; C 7.67 9.41 2.97; C 6.25 9.63 2.85; C 5.65 8.44 2.41; C 6.74 7.46 2.14; C 7.96 8.12 2.60; Ni 8.86 3.91 0.67; C 8.52 3.26 2.85; C 8.00 1.92 2.97; C 8.97 1.02 2.60; C 10.16 1.75 2.14; C 9.85 3.19 2.41"}}, {"copies": 3, "per_nm²": 2.0, "each_further_copy_eV": {"rev-vdW-DF2": 4.64, "r²SCAN+rVV10": 5.28, "optB88-vdW": 4.63, "RPBE": 6.06, "range": "1.43 eV, 28% of their mean size (0.65 eV without RPBE)", "signs": "agree"}, "mean_of_all_copies_eV": {"rev-vdW-DF2": 4.61, "r²SCAN+rVV10": 5.21, "optB88-vdW": 4.62, "RPBE": 5.98}, "in_rev-vdW-DF2": {"copies_by_their_bonds": {"C to 1 Si; Ni to 3 Ni and 4 Si": 3}, "bonds_to_the_slab_Å": {"C–Si": "2.02", "Ni–Ni": "2.57 to 2.65", "Ni–Si": "2.25 to 2.41"}, "to_the_nearest_other_copy_Å": "4.17 to 4.82", "mean_bader_charge_e": -0.68, "work_function_eV": 4.05, "largest_move_of_a_slab_atom_Å": 0.16, "structure_Å": "Ni 8.85 3.78 0.67; C 11.03 4.03 2.97; C 9.60 3.79 2.85; C 9.00 4.99 2.43; C 10.08 5.98 2.16; C 11.31 5.32 2.61; Ni 5.64 9.63 0.67; C 5.26 8.98 2.86; C 4.35 7.86 2.98; C 3.09 8.25 2.62; C 3.12 9.65 2.16; C 4.53 10.10 2.43; Ni 2.18 3.93 0.68; C 1.80 3.24 2.86; C 1.32 1.88 2.98; C 2.31 1.01 2.61; C 3.48 1.77 2.16; C 3.14 3.19 2.43"}}, {"copies": 4, "per_nm²": 2.6, "each_further_copy_eV": {"rev-vdW-DF2": 4.53, "r²SCAN+rVV10": 5.11, "optB88-vdW": 4.49, "RPBE": 6.05, "range": "1.56 eV, 31% of their mean size (0.62 eV without RPBE)", "signs": "agree"}, "mean_of_all_copies_eV": {"rev-vdW-DF2": 4.59, "r²SCAN+rVV10": 5.19, "optB88-vdW": 4.58, "RPBE": 6.0}, "in_rev-vdW-DF2": {"copies_by_their_bonds": {"C to 1 Si; Ni to 3 Ni and 4 Si": 4}, "bonds_to_the_slab_Å": {"C–Si": "2.02", "Ni–Ni": "2.59 to 2.65", "Ni–Si": "2.27 to 2.40"}, "to_the_nearest_other_copy_Å": "4.37", "mean_bader_charge_e": -0.7, "work_function_eV": 4.08, "largest_move_of_a_slab_atom_Å": 0.17, "structure_Å": "Ni -1.13 5.86 0.69; C 1.06 5.59 3.01; C -0.36 5.84 2.89; C -0.98 4.65 2.45; C 0.10 3.65 2.17; C 1.33 4.30 2.64; Ni 2.20 11.62 0.69; C 4.40 11.35 3.00; C 2.98 11.60 2.89; C 2.36 10.42 2.45; C 3.42 9.42 2.17; C 4.66 10.05 2.63; Ni -4.46 11.62 0.69; C -2.27 11.36 3.01; C -3.69 11.60 2.89; C -4.31 10.42 2.45; C -3.23 9.42 2.17; C -2.00 10.06 2.64; Ni 5.53 5.86 0.69; C 7.73 5.58 3.00; C 6.31 5.84 2.89; C 5.69 4.66 2.45; C 6.75 3.65 2.17; C 7.99 4.29 2.63"}}, {"copies": 5, "per_nm²": 3.3, "each_further_copy_eV": {"rev-vdW-DF2": 6.7, "r²SCAN+rVV10": 7.52, "optB88-vdW": 6.51, "RPBE": 8.41, "range": "1.90 eV, 26% of their mean size (1.01 eV without RPBE)", "signs": "agree"}, "mean_of_all_copies_eV": {"rev-vdW-DF2": 5.01, "r²SCAN+rVV10": 5.65, "optB88-vdW": 4.97, "RPBE": 6.48}, "in_rev-vdW-DF2": {"copies_by_their_bonds": {"C to 1 Si; Ni to 3 Ni and 4 Si": 4, "Ni to 1 Ni and 2 Si": 1}, "bonds_to_the_slab_Å": {"C–Si": "1.98 to 2.03", "Ni–Ni": "2.54 to 2.69", "Ni–Si": "2.25 to 2.40"}, "to_the_nearest_other_copy_Å": "2.91 to 3.73", "mean_bader_charge_e": -0.63, "work_function_eV": 4.26, "largest_move_of_a_slab_atom_Å": 0.38, "structure_Å": "Ni 2.15 11.59 0.64; C 4.40 10.69 3.49; C 3.09 11.26 3.41; C 2.33 10.51 2.51; C 3.19 9.40 2.02; C 4.46 9.57 2.69; Ni 5.48 5.79 0.68; C 5.22 5.07 2.87; C 4.74 3.71 2.97; C 5.73 2.84 2.58; C 6.89 3.61 2.12; C 6.55 5.03 2.42; Ni -4.42 7.67 0.70; C -4.76 8.42 2.96; C -5.15 9.80 3.07; C -4.12 10.60 2.66; C -3.02 9.77 2.18; C -3.44 8.37 2.48; Ni -1.13 1.85 0.66; C -1.64 2.51 2.84; C -2.23 3.82 2.90; C -1.30 4.74 2.50; C -0.06 4.07 2.12; C -0.30 2.62 2.44; Ni 1.43 6.53 1.69; C 1.97 5.62 4.42; C 2.21 6.79 3.62; C 0.96 7.50 3.54; C 0.00 6.75 4.29; C 0.63 5.61 4.83"}}, {"copies": 6, "per_nm²": 3.9, "each_further_copy_eV": {"rev-vdW-DF2": 6.5, "r²SCAN+rVV10": 7.31, "optB88-vdW": 6.33, "RPBE": 8.29, "range": "1.96 eV, 28% of their mean size (0.98 eV without RPBE)", "signs": "agree"}, "mean_of_all_copies_eV": {"rev-vdW-DF2": 5.26, "r²SCAN+rVV10": 5.93, "optB88-vdW": 5.2, "RPBE": 6.78}, "in_rev-vdW-DF2": {"copies_by_their_bonds": {"Ni to 1 Ni and 2 Si": 3, "C to 1 Si; Ni to 3 Ni and 4 Si": 2, "C to 1 Si; Ni to 1 Ni and 2 Si": 1}, "bonds_to_the_slab_Å": {"C–Si": "1.94 to 2.02", "Ni–Ni": "2.43 to 2.68", "Ni–Si": "2.22 to 2.44"}, "to_the_nearest_other_copy_Å": "2.02 to 3.26", "contacts_of_bonding_length_between_copies": {"C–Ni": 2, "Ni–Ni": 1}, "mean_bader_charge_e": -0.45, "work_function_eV": 4.3, "largest_move_of_a_slab_atom_Å": 0.33, "structure_Å": "Ni 4.10 0.07 1.48; C 4.74 0.84 3.30; C 4.69 -0.60 3.33; C 5.63 -1.09 2.43; C 6.48 0.02 1.91; C 5.75 1.22 2.40; Ni -1.08 1.87 0.70; C 0.03 2.63 2.32; C 0.22 4.09 1.98; C -0.96 4.76 2.59; C -1.71 3.83 3.32; C -1.18 2.52 3.04; Ni 5.67 5.81 0.61; C 4.79 4.23 3.22; C 5.54 5.40 2.85; C 4.64 6.34 2.33; C 3.29 5.70 2.23; C 3.48 4.39 2.88; Ni 1.59 9.02 1.58; C 2.61 8.89 3.29; C 1.38 8.33 3.79; C 0.71 9.35 4.51; C 1.48 10.53 4.46; C 2.63 10.28 3.69; Ni 10.54 3.82 1.60; C 8.70 3.46 4.89; C 8.85 4.89 4.77; C 8.85 5.21 3.42; C 8.76 3.98 2.65; C 8.62 2.91 3.63; Ni -6.09 9.60 1.64; C -6.01 8.44 3.42; C -4.79 9.19 3.32; C -5.14 10.57 3.30; C -6.56 10.67 3.39; C -7.10 9.36 3.48"}}, {"copies": 8, "per_nm²": 5.2, "mean_of_all_copies_eV": {"rev-vdW-DF2": 5.84, "r²SCAN+rVV10": 6.55, "optB88-vdW": 5.74, "RPBE": 7.44}, "in_rev-vdW-DF2": {"copies_by_their_bonds": {"C to 1 Si; Ni to 1 Ni and 2 Si": 2, "Ni to 1 Si": 2, "C to 1 Si; Ni to 3 Ni and 4 Si": 1, "C to 1 Si; Ni to 2 Ni and 4 Si": 1, "Ni to 1 Ni and 3 Si": 1, "Ni to 1 Ni and 2 Si": 1}, "bonds_to_the_slab_Å": {"C–Si": "1.90 to 2.00", "Ni–Ni": "2.41 to 2.76", "Ni–Si": "2.25 to 2.75"}, "to_the_nearest_other_copy_Å": "1.96 to 3.28", "contacts_of_bonding_length_between_copies": {"Ni–Ni": 2, "C–Ni": 3}, "mean_bader_charge_e": -0.42, "work_function_eV": 4.6, "largest_move_of_a_slab_atom_Å": 1.09, "structure_Å": "Ni 2.20 7.86 0.65; C 2.06 7.10 2.74; C 1.50 5.78 2.85; C 2.38 4.87 2.34; C 3.56 5.56 1.83; C 3.35 7.00 2.19; Ni 5.36 1.93 0.67; C 7.31 1.58 3.38; C 5.89 1.54 3.45; C 5.41 0.72 2.37; C 6.58 -0.07 1.84; C 7.82 0.62 2.38; Ni 11.42 4.24 1.47; C 11.89 3.51 3.34; C 10.59 4.11 3.36; C 9.75 3.36 2.52; C 10.46 2.16 2.01; C 11.85 2.41 2.45; Ni 8.04 9.85 1.58; C 8.09 8.81 3.37; C 6.86 9.55 3.24; C 6.10 8.98 2.23; C 6.70 7.69 1.79; C 8.05 7.77 2.43; Ni -2.06 7.90 1.56; C -1.57 9.45 4.24; C -2.44 8.77 5.08; C -2.50 7.42 4.68; C -1.61 7.24 3.58; C -1.02 8.52 3.29; Ni 1.58 1.01 1.78; C 1.74 2.60 4.39; C 1.00 1.69 5.17; C 1.35 0.39 4.78; C 2.32 0.46 3.72; C 2.57 1.87 3.50; Ni 6.38 3.28 2.50; C 7.60 4.12 5.07; C 6.84 4.69 3.96; C 5.46 4.72 4.42; C 5.39 4.11 5.66; C 6.72 3.74 6.06; Ni 2.58 10.95 3.01; C 3.68 9.74 4.39; C 4.15 11.10 4.46; C 3.09 11.90 4.92; C 1.96 11.06 5.15; C 2.33 9.72 4.86"}}, {"copies": 9, "per_nm²": 5.9, "mean_of_all_copies_eV": {"rev-vdW-DF2": 6.09, "r²SCAN+rVV10": 6.8, "optB88-vdW": 6.0, "RPBE": 7.77}, "in_rev-vdW-DF2": {"copies_by_their_bonds": {"C to 1 Si; Ni to 1 Ni and 2 Si": 3, "Ni to 1 Si": 3, "C to 1 Si; Ni to 1 Si": 1, "Ni to 1 Ni and 2 Si": 1, "Ni to 3 Ni and 4 Si": 1}, "bonds_to_the_slab_Å": {"C–Si": "1.87 to 2.04", "Ni–Ni": "2.54 to 2.69", "Ni–Si": "2.22 to 2.65"}, "to_the_nearest_other_copy_Å": "2.03 to 2.46", "contacts_of_bonding_length_between_copies": {"C–Ni": 11, "Ni–Ni": 7}, "mean_bader_charge_e": -0.34, "work_function_eV": 4.25, "largest_move_of_a_slab_atom_Å": 0.5, "structure_Å": "Ni 1.25 0.98 1.58; C 0.89 2.54 3.78; C 0.12 1.47 3.22; C -0.49 1.92 2.02; C -0.17 3.38 1.83; C 0.85 3.65 2.91; Ni 7.13 4.68 2.30; C 7.92 6.87 3.68; C 6.64 6.18 3.56; C 6.12 6.44 2.28; C 6.91 7.57 1.67; C 8.20 7.53 2.45; Ni 1.20 8.75 1.59; C 0.98 10.02 3.88; C 0.05 9.10 3.26; C -0.48 9.73 2.11; C 0.00 11.16 2.02; C 1.12 11.18 3.06; Ni 2.71 2.69 2.78; C 3.19 2.50 6.03; C 3.69 2.05 4.74; C 5.12 2.11 4.82; C 5.47 2.58 6.07; C 4.27 2.82 6.82; Ni -3.98 5.77 2.63; C -1.71 6.63 5.55; C -0.84 5.85 4.70; C -1.20 6.10 3.39; C -2.36 6.96 3.37; C -2.60 7.33 4.77; Ni 2.81 10.04 3.01; C 3.88 9.39 4.90; C 4.61 9.09 3.72; C 4.88 10.33 3.03; C 4.26 11.37 3.79; C 3.67 10.78 4.94; Ni 3.36 7.58 1.55; C 3.67 5.08 4.16; C 2.86 6.20 4.20; C 2.35 6.48 2.89; C 2.88 5.44 1.99; C 3.69 4.51 2.83; Ni -3.20 11.43 1.64; C -3.54 10.83 5.68; C -4.89 10.66 5.22; C -4.86 10.38 3.87; C -3.47 10.44 3.42; C -2.68 10.67 4.60; Ni 8.96 3.87 0.73; C 9.18 4.28 4.23; C 7.86 3.71 4.01; C 7.92 2.86 2.89; C 9.33 2.79 2.43; C 10.06 3.73 3.29"}}], "denser_layers": "The search stopped once further copies bound over 3.5 eV more weakly than a lone one on PET-MAD. The last rows may lie past any real saturation.", "lower_structures": ["In rev-vdW-DF2, with 5 in the cell, a start in which a copy broke up ended 0.11 eV a cell lower, so that layer is at best metastable.", "In rev-vdW-DF2, with 8 in the cell, a start in which a copy broke up ended 0.54 eV a cell lower, so that layer is at best metastable.", "In rev-vdW-DF2, with 9 in the cell, a start in which a copy broke up ended 1.71 eV a cell lower, so that layer is at best metastable."], "whether_the_methods_agree_on_further_copies": {"margin_eV": 0.05, "on_each_member's_sign": {"agree": 6, "disagree": 0}, "on_each_pair's_order": {"agree": 10, "disagree": 2, "too_close_to_tell": 3}}, "doubts": ["Some of these results are doubtful; see the notes after them."], "notes_on_the_results": {"doubts": ["With 8 in the cell, atoms of the slab move by up to 1.1 Å, which the listed structures don't show. So those energies include a lifting of atoms or a rebuilding of the face, which wasn't searched for itself. They can lie several eV a cell above the lowest, so no further copy's energy is listed between such a row and the next."]}, "run_times": ["a search for a fragment's layers with the learned potential PET-MAD (254 atoms): 8,312 s on 16 vCPUs (AMD EPYC).", "anneals by molecular dynamics, and relaxations with a learned potential, and not DFT, 8 runs (155 to 243 atoms): 121 to 212 s each on one shared H100.", "relaxations with a learned potential, and not DFT, 8 runs (155 to 243 atoms): 2 to 7 s each on one shared H100.", "rev-vdW-DF2 relaxation of a slab in our DFT code, 23 runs (144 to 210 atoms): 56 to 1,077 s each on 16 vCPUs (AMD EPYC, Intel Xeon).", "rev-vdW-DF2 single point on a slab in our DFT code, with a search for lower electronic states, 10 runs (144 to 243 atoms): 43 to 1,302 s each on 16 vCPUs (AMD EPYC, Intel Xeon).", "r²SCAN+rVV10 single point on a slab in our DFT code, with a search for lower electronic states, 9 runs (144 to 243 atoms): 229 to 510 s each on 16 vCPUs (AMD EPYC).", "optB88-vdW single point on a slab in our DFT code, with a search for lower electronic states, 9 runs (144 to 243 atoms): 49 to 126 s each on 16 vCPUs (AMD EPYC).", "RPBE single point on a slab in our DFT code, with a search for lower electronic states, 9 runs (144 to 243 atoms): 35 to 106 s each on 16 vCPUs (AMD EPYC).", "rev-vdW-DF2 relaxation of a slab in our DFT code, 7 runs (232 to 243 atoms): 371 to 4,024 s each on 32 vCPUs (AMD EPYC, Intel Xeon)."]}